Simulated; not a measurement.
{"formula": "Tl2SI6", "space_group": "Fm-3m", "property": "band gap", "method": {"name": "HSE06, without phonons or spin–orbit coupling, but for the values that name the coupling", "program": "dft", "known_error": "In our tests on ten halides of Tl or Pb, HSE06 without spin–orbit coupling missed the measured gap by 0.3 eV on average, either way."}, "notes": ["The change that spin–orbit coupling makes to the gap is from HSE06 made self-consistent with it.", "In our tests on five halides of Tl or Pb, HSE06's gap with the coupling was 0.4 to 1.0 eV narrower than the measured one.", "The remaining notes are on the crystal's structure and ground state.", "The ground state's two gaps alone don't show whether spin–orbit coupling has inverted the bands."], "structure": {"cell": {"a": 10.955}, "sites": [["Tl", "8c", 0.25, 0.25, 0.25], ["S", "4a", 0, 0, 0], ["I", "24e", 0.2479, 0, 0]], "relaxed_in": "r²SCAN+rVV10", "starting_structure": "a guess, made by putting other elements into a known structure and scaling its cell"}, "values": {"band_gap_eV": 0.74, "gap_type": "indirect", "valence_top_at": "Γ", "conduction_bottom_at": "L", "least_direct_gap_eV": 1.15, "least_direct_gap_at": "L", "band_gap_with_spin_orbit_eV": 0.52, "least_direct_gap_with_spin_orbit_eV": 0.92}, "ground_state": {"method": "r²SCAN+rVV10", "program": "dft", "energy_above_hull_meV_per_atom": 132, "band_gap_eV": 0.3, "band_gap_with_spin_orbit_eV": 0.14, "magnetic_order": "none"}, "notes_on_the_results": {"notes": ["The remaining notes are on the crystal's structure and ground state.", "Another structure of this formula, one built by analogy with a form of Tl₂TeI₆, in space group P2_1/c, lies 21 meV per atom below the crystal."]}, "run_times": {"this_property": ["HSE06 single point (9 atoms, 4×4×4 k-mesh): 19 s on 16 vCPUs (Intel Xeon).", "HSE06 single point with band energies (9 atoms, 3×3×3 k-mesh, bands at 2 k-points): 11 s on 16 vCPUs (AMD EPYC).", "HSE06+SOC single point (9 atoms, 4×4×4 k-mesh): 2.5 min on 16 vCPUs (Intel Xeon).", "HSE06+SOC single point with band energies (9 atoms, 4×4×4 k-mesh, bands at 3 k-points): 3.5 min on 32 vCPUs (Intel Xeon).", "Together these used 2.6 vCPU-hours."]}}